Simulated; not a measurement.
{"formula": "Sr2La4Bi3N2", "space_group": "I4/mmm", "property": "orbital make-up of the electronic states", "method": {"name": "r²SCAN+rVV10, with Löwdin's projections of the states", "program": "our DFT code", "known_error": "In our tests on 61 crystals, our DFT code and VASP agreed within 0.05 eV on a centre and 1 point on a share nine times in ten, but another choice of orbitals often changes a share by 10 to 60% of itself, and typically moves a centre by 0.1 eV, or by 0.3 for an early metal's d and 0.7 for a metal's p."}, "notes": ["Our DFT code projects the states on free atoms' orbitals, made orthogonal by Löwdin's method, and our own script averages over energy, so counts and shares are approximate.", "A shell's centre is the mean energy of the middle 80% of its filled states, over all its element's atoms, and its marks are the means around their 10% and 90% points. Its count includes its share of the bonds, so a formally empty shell has one too.", "What a shell has below the lowest energy that is counted, as in the 2s bands of N, O and F, is left out, so its count can be short.", "Energies are from the Fermi level, and states are counted down to −12 eV, or −17 for Bi 6s. A shell may have gaps between its marks, so its centre is a mean and needn't be a level. Weight in a distant band can pull a mark far out, and the centre too.", "Densities of states are of both spins, and are converged to about 5%, except beside narrow peaks and in dips. Those at the Fermi level are averaged over about 0.1 eV, so beside a steep edge they take in its tail.", "The rest of the states lies in shells that aren't named, such as most elements' outer s, or in no orbital, as between the atoms. Most metals' empty p shells aren't projected on, so their neighbours' counts and shares take in part of that weight.", "The empty d shell of Sr is projected on for the shares, and not for the counts.", "The d shells of Sr and La are wide enough to take in part of the neighbours' states, so their weight in the filled states and at the Fermi level can be too high.", "The f shell of La is empty in the free atom, so its count is mixed in from other states, and its weight in the filled states and at the Fermi level depends much on the projection.", "These states are calculated without spin–orbit coupling, which would split Bi 6p."], "structure": {"cell": {"a": 4.982, "c": 26.903}, "sites": [["Sr", "4e", 0, 0, 0.3043], ["La", "8g", 0, 0.5, 0.0856], ["Bi", "2a", 0, 0, 0], ["Bi", "4e", 0, 0, 0.1761], ["N", "4e", 0, 0, 0.4003]], "relaxed_in": "r²SCAN+rVV10", "starting_structure": "a calculated one from the Alexandria database"}, "values": {"filled_shells": {"La 5d": {"electrons_per_atom": 1.8, "centre_eV": -2.5, "lower_mark_eV": -5.5, "upper_mark_eV": -0.8}, "La 4f": {"electrons_per_atom": 0.2, "centre_eV": -1.96, "lower_mark_eV": -3.2, "upper_mark_eV": -1.0}, "Bi 6s": {"electrons_per_atom": 1.7, "centre_eV": -10.64, "lower_mark_eV": -10.9, "upper_mark_eV": -10.5}, "Bi 6p": {"electrons_per_atom": 4.1, "centre_eV": -2.11, "lower_mark_eV": -3.2, "upper_mark_eV": -1.3}, "N 2p": {"electrons_per_atom": 4.0, "centre_eV": -2.53, "lower_mark_eV": -3.5, "upper_mark_eV": -1.5}}, "states_at_the_fermi_level_per_eV_per_atom": 0.28, "mean_states_per_eV_per_atom_in_ranges_from_the_fermi_level": {"−1.5 to 0 eV": 0.25, "−0.3 to 0 eV": 0.23, "0 to 0.3 eV": 0.28, "0 to 1.5 eV": 0.53}, "shares_at_the_fermi_level_percent": {"La 5d": 74, "Bi 6p": 10, "La 4f": 6, "Sr 4d": 4, "N 2p": 2, "the rest": 4}, "states_at_the_fermi_level_per_eV_per_atom_of_its_element": {"Sr 4d": 0.065, "La 5d": 0.57, "La 4f": 0.048, "Bi 6s": 0.002, "Bi 6p": 0.1, "N 2p": 0.032}}, "ground_state": {"method": "r²SCAN+rVV10", "program": "our DFT code", "energy_above_hull_meV_per_atom": 71, "magnetic_order": "none"}, "notes_on_the_results": {"notes": ["Within 1.5 eV of the Fermi level the density of states, per eV and atom and averaged over about 0.1 eV, is highest (1.16) at the upper end of that range. Within 1.5 eV of the Fermi level it is lowest (0.002) at −0.65 eV."]}, "run_times": {"this_property": ["Our DFT code, r²SCAN+rVV10 single point with density of states, 2 runs (11 atoms, 7×7×7 k-mesh, 14×14×14 k-mesh for the density of states): 1.8 min each on 16 vCPUs (Intel Xeon).", "Of these, the runs added for the analysis of the shells (methods run: r²SCAN+rVV10) used 29 vCPU-minutes.", "Of these, the runs added for the analysis of the Fermi level (methods run: r²SCAN+rVV10) used 29 vCPU-minutes.", "A calculation may also rest on runs that weren't added for it."]}}